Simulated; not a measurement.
{"formula": "CmIr2P2", "space_group": "P4/nmm", "property": "relaxed structure and formation energy", "method": {"name": "r²SCAN", "program": "dft", "known_error": "On compounds of Pa to Cm in our tests, with or without rVV10, it missed over 50 measured formation enthalpies by 0.07 to 0.08 eV per atom and 147 volumes by 2.2% on average."}, "notes": ["DFT took every step of the relaxation. No distortion of lower symmetry was looked for, except any that an order of spins or orbitals brings, so the crystal may be unstable against one.", "The values with spin–orbit coupling rest on a further run, with no atom moved and the spins started along c. All the others leave it out. With Pa to Cm we haven't tested the coupling's effect on the formation energy against measurement, and it can differ much between functionals and between programs.", "The hull is built from a list of measured and predicted phases of these elements, in the same method. Most of those were relaxed by a learned potential and then loosely by DFT, which in a few left the potential's cell as it was.", "In our tests the cohesive energies of 22 transition metals missed by 0.4 eV per atom on average, and a compound carries its elements' errors in proportion.", "In our tests the cohesive energies of Th to Cm missed by up to 1 eV per atom.", "The density takes Cm's mass number as 247.", "The states at the Fermi level are averaged over about 0.1 eV.", "A label such as Ir1 counts that element's sites, in the structure's order.", "Our list of phases has no other structure of this formula, so none was compared.", "Nearly all the compounds of Cm from which the hull is built are copies of like elements' compounds, so a missing competing phase is likelier than usual.", "Curium has no stable isotope, so this crystal is radioactive.", "r²SCAN can choose the wrong magnetic order in a metal."], "values": {"formation_energy_eV_per_atom": -1.036, "energy_above_hull_meV_per_atom": 0, "cohesive_energy_eV_per_atom": 6.0, "band_gap_eV": 0.0, "states_at_fermi_level_per_eV_per_atom": 0.33, "unenhanced_sommerfeld_coefficient_mJ_per_K2_per_mol_of_atoms": 0.79, "density_g_per_cm3": 14.09, "volume_Å3_per_atom": 16.34, "magnetic_order": "antiferromagnetic", "kind_of_order_is_decided_in_this_method": true, "net_moment_μB_per_formula_unit": 0.0, "formation_energy_with_spin_orbit_eV_per_atom": -1.014, "band_gap_with_spin_orbit_eV": 0.0, "states_at_fermi_level_with_spin_orbit_per_eV_per_atom": 0.37, "dimensions_of_bonding": 3, "is_polar": false, "nearest_neighbours_Å": {"Ir–P": 2.34, "Cm–P": 3.1}, "neighbours": {"Cm": "8 P (4 at 3.10 and 4 at 3.13 Å) and 8 Ir (4 at 3.17 and 4 at 3.22 Å)", "Ir1": "4 P at 2.47 Å, 4 Ir at 2.93 Å and 4 Cm at 3.22 Å [IrP₄ tetrahedron, angles 107 to 114°]", "Ir2": "5 P (4 at 2.34 and 1 at 2.35 Å) and 4 Cm at 3.17 Å [distorted IrP₅ square pyramid]", "P1": "4 Ir at 2.34 Å and 4 Cm at 3.10 Å", "P2": "5 Ir (1 at 2.35 and 4 at 2.47 Å) and 4 Cm at 3.13 Å"}, "lowest_mixture_of_other_formulas": [{"formula": "CmIr3P2", "space_group": "C2/m", "share_of_atoms": 0.4, "formation_energy_eV_per_atom": -0.898, "structure_is_by_analogy": true}, {"formula": "CmIrP", "space_group": "P2_13", "share_of_atoms": 0.4, "formation_energy_eV_per_atom": -1.238, "structure_is_by_analogy": true}, {"formula": "IrP2", "space_group": "P2_1/c", "share_of_atoms": 0.2, "formation_energy_eV_per_atom": -0.829, "structure_is_from": "the Materials Project"}], "energy_above_that_mixture_meV_per_atom": -16}, "structure": {"origin_choice": 2, "cell": {"a": 4.14, "c": 9.537}, "sites": [["Cm", "2c", 0.25, 0.25, 0.2581], ["Ir", "2a", 0.75, 0.25, 0], ["Ir", "2c", 0.25, 0.25, 0.6134], ["P", "2b", 0.75, 0.25, 0.5], ["P", "2c", 0.25, 0.25, 0.8595]], "relaxed_in": "r²SCAN", "before_relaxation": {"source": "a calculated one, made by putting other elements into a structure from the Materials Project or the Crystallography Open Database, with its cell estimated from like compounds, by learned potentials and a fit to DFT's volumes", "space_group": "P4/nmm", "origin_choice": 2, "cell": {"a": 4.14, "c": 9.533}, "sites": [["Cm", "2c", 0.25, 0.25, 0.2541], ["Ir", "2a", 0.75, 0.25, 0], ["Ir", "2c", 0.25, 0.25, 0.6126], ["P", "2b", 0.75, 0.25, 0.5], ["P", "2c", 0.25, 0.25, 0.8576]]}}, "notes_on_the_results": {"notes": ["Through its 8 P, Cm shares faces with 4 Cm and 5 Ir, edges with 4 Cm and 4 Ir, and corners with 4 Cm and 12 Ir. Through its 4 P, Ir1 shares edges with 4 Cm and 4 Ir, and corners with 8 Cm and 8 Ir (Ir–P–Ir 114 to 123°). Through its 5 P, Ir2 shares faces with 5 Cm, edges with 4 Ir, and corners with 4 Cm and 8 Ir (Ir–P–Ir 123 to 125°).", "The formation energy is relative to antiferromagnetic distorted double hcp Cm, fcc Ir and black P (measured enthalpies usually start from red P or else from white P, which lies higher).", "The relaxed crystal is itself among the listed phases, one built by analogy with a form of CeIr₂P₂."]}, "run_times": {"relaxation_and_ground_state": ["r²SCAN single point, 6 runs (spin-polarised): from 31 s (10 atoms, 64 k-points) to 63 s (20 atoms, 98 k-points, light settings) on 4 vCPUs (Intel Xeon), summing to 5.3 min.", "r²SCAN single point, 5 runs (spin-polarised): from 25 s (20 atoms, 108 k-points, light settings) to 41 s (10 atoms, 576 k-points) on 16 vCPUs (Intel Xeon), summing to 2.7 min.", "r²SCAN relaxation, 3 runs (spin-polarised): from 38 s (10 atoms, 576 k-points, 4 steps) to 2.0 min (10 atoms, 256 k-points, 6 steps) on 16 vCPUs, summing to 3.7 min.", "r²SCAN single point with band energies (20 atoms, 288 k-points, bands at 96 k-points, spin-polarised): 76 s on 16 vCPUs (Intel Xeon).", "r²SCAN single point with density of states (20 atoms, 50 k-points, 400-point k-mesh for the density of states, spin-polarised): 35 s on 16 vCPUs (Intel Xeon).", "r²SCAN+SOC single point with density of states (20 atoms, 50 k-points, 400-point k-mesh for the density of states): 3.3 min on 16 vCPUs (AMD EPYC).", "Together these used 3.4 vCPU-hours."]}}